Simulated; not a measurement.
{"formula": "Ca2AgAl4Si3", "space_group": "P-4m2", "property": "relaxed structure and formation energy", "method": {"name": "r²SCAN", "program": "dft", "known_error": "On alloys and other crystals with few anions or none in our tests, it missed measured formation enthalpies by 0.05 eV per atom and volumes by 1.5% on average. Its competing phases and elements may have used any of our builds. Put on one zero, their energies agreed within 0.13 meV per atom in nine of ten, but about one magnetic run in fifty ended in another state."}, "notes": ["A learned potential took the relaxation's first steps, and DFT finished it. No distortion of lower symmetry was looked for, except any that an order of spins or orbitals brings, so the crystal may be unstable against one.", "The hull is built from a list of measured and predicted phases of these elements, in the same method. Most of those were relaxed by a learned potential and then loosely by DFT, which in a few left the potential's cell as it was.", "In our tests the cohesive energies of 22 transition metals missed by 0.4 eV per atom on average, and a compound carries its elements' errors in proportion.", "The states at the Fermi level are averaged over about 0.1 eV.", "A label such as Al1 counts that element's sites, in the structure's order.", "The formation energy is relative to fcc Ca, fcc Ag, fcc Al and diamond Si.", "Our list of phases has no other structure of this formula, so none was compared."], "structure": {"cell": {"a": 4.374, "c": 10.291}, "sites": [["Ca", "2g", 0, 0.5, 0.2409], ["Ag", "1a", 0, 0, 0], ["Al", "1c", 0.5, 0.5, 0.5], ["Al", "1d", 0, 0, 0.5], ["Al", "2g", 0, 0.5, 0.8699], ["Si", "1b", 0.5, 0.5, 0], ["Si", "2g", 0, 0.5, 0.6287]], "relaxed_in": "r²SCAN", "before_relaxation": {"source": "a calculated one from the Alexandria database", "space_group": "P-4m2", "cell": {"a": 4.415, "c": 10.272}, "sites": [["Ca", "2g", 0, 0.5, 0.2433], ["Ag", "1a", 0, 0, 0], ["Al", "1c", 0.5, 0.5, 0.5], ["Al", "1d", 0, 0, 0.5], ["Al", "2g", 0, 0.5, 0.8697], ["Si", "1b", 0.5, 0.5, 0], ["Si", "2g", 0, 0.5, 0.6277]]}}, "values": {"formation_energy_eV_per_atom": -0.227, "energy_above_hull_meV_per_atom": 125, "cohesive_energy_eV_per_atom": 3.77, "band_gap_eV": 0.0, "states_at_fermi_level_per_eV_per_atom": 0.42, "unenhanced_sommerfeld_coefficient_mJ_per_K2_per_mol_of_atoms": 1.0, "density_g_per_cm3": 3.21, "volume_Å3_per_atom": 19.69, "magnetic_order": "none", "dimensions_of_bonding": 3, "is_polar": false, "nearest_neighbours_Å": {"Al–Si": 2.48, "Ag–Al": 2.56, "Ca–Al": 3.3}, "neighbours": {"Ca": "8 Al (4 at 3.30 and 4 at 3.45 Å), 2 Ag at 3.31 Å and 6 Si (2 at 3.31 and 4 at 3.37 Å) [1 more Si at 3.99 Å]", "Ag": "4 Al at 2.56 Å, 4 Si at 3.09 Å and 4 Ca at 3.31 Å [distorted cuboctahedron]", "Al1 and Al2": "4 Si at 2.56 Å, 4 Al at 3.09 Å and 4 Ca at 3.45 Å", "Al3": "3 Si (1 at 2.48 and 2 at 2.56 Å), 2 Ag at 2.56 Å and 4 Ca at 3.30 Å", "Si1": "4 Al at 2.56 Å, 4 Ag at 3.09 Å and 4 Ca at 3.31 Å [distorted cuboctahedron]", "Si2": "5 Al (1 at 2.48 and 4 at 2.56 Å) and 4 Ca at 3.37 Å [1 more Ca at 3.99 Å]"}, "lowest_mixture_of_other_formulas": [{"formula": "CaAl2Si2", "space_group": "P-3m1", "share_of_atoms": 0.667, "formation_energy_eV_per_atom": -0.356, "structure_is_from": "the Materials Project"}, {"formula": "CaAg2Al3", "space_group": "P6/mmm", "share_of_atoms": 0.267, "formation_energy_eV_per_atom": -0.302, "structure_is_from": "Alexandria"}, {"formula": "Ca2AgSi3", "space_group": "Fmmm", "share_of_atoms": 0.067, "formation_energy_eV_per_atom": -0.516, "structure_is_from": "the Materials Project"}], "energy_above_that_mixture_meV_per_atom": 125}, "notes_on_the_results": {"notes": ["No moments survive from a start with parallel spins."]}, "run_times": {"relaxation_and_ground_state": ["The learned potential PET-MAD, first guess at the structure, which DFT may not use (10 atoms): 13 s on 4 vCPUs (AMD EPYC).", "r²SCAN single point, 4 runs (10 atoms): from 9 s (192 k-points, light settings) to 24 s (432 k-points) on 4 vCPUs, summing to 59 s.", "r²SCAN relaxation (10 atoms, 196 k-points, 6 steps): 33 s on 4 vCPUs (AMD EPYC).", "r²SCAN single point with band energies (10 atoms, 256 k-points, bands at 115 k-points): 8 s on 16 vCPUs (AMD EPYC).", "Together these used 9.1 vCPU-minutes."]}}